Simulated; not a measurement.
{"formula": "LaCu2ZnAl", "space_group": "I-4m2", "property": "electric field gradients and quadrupole couplings", "method": {"name": "r²SCAN", "program": "dft", "known_error": "In our tests on 74 crystals, 83 quadrupole couplings of various elements lay typically 10% from the measured ones, and within 25% four times in five, though small ones can be far off."}, "notes": ["The gradients are for atoms at rest. Vzz is the tensor's principal value of largest size. A coupling is the size of eQVzz/h, for the isotope's tabulated quadrupole moment Q (Stone, IAEA, INDC(NDS)-0833, 2021)."], "caution": "Some of these results are doubtful; see the notes after them.", "structure": {"cell": {"a": 4.161, "c": 10.624}, "sites": [["La", "2a", 0, 0, 0], ["Cu", "4e", 0, 0, 0.3819], ["Zn", "2c", 0, 0.5, 0.25], ["Al", "2d", 0, 0.5, 0.75]], "relaxed_in": "r²SCAN", "starting_structure": "a calculated one from the Alexandria database"}, "values": {"sites": {"La": {"Vzz_1e21_V_per_m2": 6.22, "asymmetry": 0.0, "isotope": "139La", "quadrupole_coupling_size_MHz": 31.0, "highest_NQR_line_MHz": 6.64}, "Cu": {"Vzz_1e21_V_per_m2": 1.53, "asymmetry": 0.97, "isotope": "63Cu", "quadrupole_coupling_size_MHz": 8.13, "highest_NQR_line_MHz": 4.66}, "Zn": {"Vzz_1e21_V_per_m2": 0.34, "asymmetry": 0.0, "isotope": "67Zn", "quadrupole_coupling_size_MHz": 1.01, "highest_NQR_line_MHz": 0.302}, "Al": {"Vzz_1e21_V_per_m2": -1.39, "asymmetry": 0.0, "isotope": "27Al", "quadrupole_coupling_size_MHz": 4.93, "highest_NQR_line_MHz": 1.48}}}, "ground_state": {"method": "r²SCAN", "program": "dft", "energy_above_hull_meV_per_atom": 59, "magnetic_order": "none"}, "notes_on_the_results": {"notes": ["By Löwdin's projections, Cu's d orbitals hold 9.72 electrons, and dxy + dx²−y² − (dxz + dyz)/2 − dz² is −0.01, with z along the axis of Vzz. These counts move charge from anions to cations, so they compare only between sites with like neighbours, and to about 0.03 electron. A positive imbalance makes Vzz more positive, but uneven p orbitals, which aren't counted, often outweigh it.", "At La, Zn and Al, a coarser mesh of k-points may change the gradient by up to a quarter, or by 0.04 × 10²¹ V/m² where it is small.", "Where the asymmetry is near 1, Vzz's sign and axis say little."]}, "run_times": {"this_property": ["r²SCAN single point with electric field gradients, 2 runs (5 atoms): 29 s (2,025 k-points) and 57 s (4,608 k-points) on 4 vCPUs (AMD EPYC).", "r²SCAN single point (5 atoms, 972 k-points): 20 s on 4 vCPUs (AMD EPYC).", "Together these used 7.1 vCPU-minutes."]}}